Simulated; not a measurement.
{"formula": "CaMgGa3", "space_group": "I-4m2", "property": "electric field gradients and quadrupole couplings", "method": {"name": "r²SCAN", "program": "dft", "known_error": "In our tests on 74 crystals, 83 quadrupole couplings of various elements lay typically 10% from the measured ones, and within 25% four times in five, though small ones can be far off."}, "notes": ["The gradients are for atoms at rest. Vzz is the tensor's principal value of largest size. A coupling is the size of eQVzz/h, for the isotope's tabulated quadrupole moment Q (Stone, IAEA, INDC(NDS)-0833, 2021). A site's number counts its element's sites in the structure's order."], "caution": "Some of these results are doubtful; see the notes after them.", "values": {"sites": {"Ca": {"Vzz_1e21_V_per_m2": 1.27, "asymmetry": 0.0, "isotope": "43Ca", "quadrupole_coupling_size_MHz": 1.25, "highest_NQR_line_MHz": 0.269}, "Mg": {"Vzz_1e21_V_per_m2": -1.28, "asymmetry": 0.0, "isotope": "25Mg", "quadrupole_coupling_size_MHz": 6.15, "highest_NQR_line_MHz": 1.84}, "Ga1": {"Vzz_1e21_V_per_m2": -1.1, "asymmetry": 0.0, "Vzz_axis": "along c", "isotope": "69Ga", "quadrupole_coupling_size_MHz": 4.57, "highest_NQR_line_MHz": 2.28}, "Ga2": {"Vzz_1e21_V_per_m2": 3.45, "asymmetry": 0.29, "Vzz_axis": "at right angles to c", "isotope": "69Ga", "quadrupole_coupling_size_MHz": 14.3, "highest_NQR_line_MHz": 7.23}}}, "structure": {"cell": {"a": 4.26, "c": 11.369}, "sites": [["Ca", "2a", 0, 0, 0], ["Mg", "2c", 0, 0.5, 0.25], ["Ga", "2d", 0, 0.5, 0.75], ["Ga", "4e", 0, 0, 0.3919]], "relaxed_in": "r²SCAN", "starting_structure": "a calculated one, made by putting other elements into a structure from the Materials Project or the Crystallography Open Database and relaxing it with the learned potential PET-OMat"}, "ground_state": {"method": "r²SCAN", "program": "dft", "energy_above_hull_meV_per_atom": 0, "magnetic_order": "none"}, "notes_on_the_results": {"notes": ["By Löwdin's projections, Ga1's p orbital along the axis of Vzz holds 0.80 electrons, and the two across it 0.82 each on average; Ga2's p orbital along the axis of Vzz holds 0.79 electrons, and the two across it 0.95 each on average. These counts move charge from anions to cations, so they compare only between sites with like neighbours, and to about 0.03 electron. In our tests an imbalance of under 0.2 electron followed the gradient poorly.", "At Ca and Mg, a coarser mesh of k-points may change the gradient by up to a quarter, or by 0.04 × 10²¹ V/m² where it is small."]}, "run_times": {"this_property": ["r²SCAN single point with electric field gradients, 2 runs (5 atoms): 23 s (1,944 k-points) and 45 s (4,000 k-points) on 4 vCPUs (AMD EPYC).", "r²SCAN single point (5 atoms, 864 k-points): 17 s on 4 vCPUs (AMD EPYC).", "Together these used 5.7 vCPU-minutes."]}}